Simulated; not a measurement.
{"formula": "Ca2AgGa3", "space_group": "Cm", "property": "orbital make-up of the electronic states", "method": {"name": "r²SCAN, with Löwdin's projections of the states", "program": "our DFT code", "known_error": "In our tests on 61 crystals, our DFT code and VASP agreed within 0.05 eV on a centre and 1 point on a share nine times in ten, but another choice of orbitals often changes a share by 10 to 60% of itself, and typically moves a centre by 0.1 eV, or by 0.3 for an early metal's d and 0.7 for a metal's p."}, "notes": ["Our DFT code projects the states on free atoms' orbitals, made orthogonal by Löwdin's method, and our own script averages over energy, so counts and shares are approximate.", "A shell's centre is the mean energy of the middle 80% of its filled states, over all its element's atoms, and its marks are the means around their 10% and 90% points. Its count includes its share of the bonds, so a formally empty shell has one too.", "Energies are from the Fermi level, and states are counted down to −12 eV, or −17 for Ga 4s and Ga 4p. A shell may have gaps between its marks, so its centre is a mean and needn't be a level. Weight in a distant band can pull a mark far out, and the centre too.", "Densities of states are of both spins, and are converged to about 5%, except beside narrow peaks and in dips. Those at the Fermi level are averaged over about 0.1 eV, so beside a steep edge they take in its tail.", "The rest of the states lies in shells that aren't named, such as most elements' outer s, or in no orbital, as between the atoms. Most metals' empty p shells aren't projected on, so their neighbours' counts and shares take in part of that weight.", "The empty d shell of Ca is projected on for the shares, and not for the counts.", "The d shell of Ca is wide enough to take in part of the neighbours' states, so its weight at the Fermi level can be too high."], "structure": {"cell": {"a": 10.704, "b": 4.453, "c": 7.309, "beta": 132.42}, "sites": [["Ca", "2a", 0, 0, 0], ["Ca", "2a", 0.0876, 0, 0.5919], ["Ag", "2a", 0.381, 0, 0.5842], ["Ga", "2a", 0.3844, 0, 0.1866], ["Ga", "2a", 0.7048, 0, 0.4001], ["Ga", "2a", 0.7108, 0, 0.0249]], "relaxed_in": "r²SCAN", "starting_structure": "a calculated one from the Alexandria database"}, "values": {"filled_shells": {"Ag 4d": {"electrons_per_atom": 9.8, "centre_eV": -5.26, "lower_mark_eV": -5.9, "upper_mark_eV": -4.6}, "Ga 4s": {"electrons_per_atom": 1.3, "centre_eV": -6.47, "lower_mark_eV": -8.8, "upper_mark_eV": -2.4}, "Ga 4p": {"electrons_per_atom": 2.7, "centre_eV": -2.54, "lower_mark_eV": -6.5, "upper_mark_eV": -0.5}}, "states_at_the_fermi_level_per_eV_per_atom": 0.42, "mean_states_per_eV_per_atom_in_ranges_from_the_fermi_level": {"−1.5 to 0 eV": 0.42, "−0.3 to 0 eV": 0.36, "0 to 0.3 eV": 0.44, "0 to 1.5 eV": 0.42}, "shares_at_the_fermi_level_percent": {"Ga 4p": 54, "Ca 3d": 32, "Ga 4s": 4, "Ag 4d": 2, "the rest": 8}, "states_at_the_fermi_level_per_eV_per_atom_of_its_element": {"Ca 3d": 0.4, "Ag 4d": 0.064, "Ga 4s": 0.03, "Ga 4p": 0.46}}, "ground_state": {"method": "r²SCAN", "program": "our DFT code", "energy_above_hull_meV_per_atom": 10, "magnetic_order": "none"}, "repeats": [{"of": "the analysis of the shells", "report": ["Our own script projected VASP's r²SCAN states of our DFT code's structure on free atoms' orbitals, made orthogonal by Löwdin's method, so counts and shares are approximate.", "Filled states per atom, of the shells that this analysis covers, with their centre, and in brackets their mean energies around the 10% and the 90% mark: Ag 4d, 9.8 electrons at −5.25 eV (−5.85 to −4.60); Ga 4s, 1.3 electrons at −6.46 eV (−8.83 to −2.41); Ga 4p, 2.7 electrons at −2.54 eV (−6.53 to −0.53).", "Energies are from the Fermi level, and states are counted down to −12 eV, or −17 for Ga 4s and Ga 4p. A shell may have gaps between its marks, and a little weight in a distant band can pull either one far out."]}, {"of": "the analysis of the Fermi level", "report": ["Our own script projected VASP's r²SCAN states of our DFT code's structure on free atoms' orbitals, made orthogonal by Löwdin's method, so counts and shares are approximate.", "States at the Fermi level, per eV and per atom of each element: Ca 3d 0.406, Ag 4d 0.064, Ga 4s 0.030 and Ga 4p 0.460. So the states there are 32% Ca 3d, 3% Ag 4d, 4% Ga 4s, 54% Ga 4p and 8% in other orbitals. The d shell of Ca is wide enough to take in part of its neighbours' states, so its share can be too high.", "All the states, of both spins, per eV and atom: 0.424 at the Fermi level. Below it they average 0.355 over 0.3 eV and 0.415 over 1.5 eV, and above it 0.441 and 0.419.", "Within 1.5 eV of the Fermi level, and averaged over about 0.1 eV, that density is highest (0.59) at −1.20 eV, and stays above half of that from −2.53 to +0.58 eV, which reaches beyond those 1.5 eV. It is lowest (0.25) at +0.70 eV."]}], "notes_on_the_results": {"notes": ["Within 1.5 eV of the Fermi level the density of states, per eV and atom and averaged over about 0.1 eV, is highest (0.59) at −1.20 eV. It stays above half of that from −2.53 to +0.58 eV, which reaches beyond those 1.5 eV. Within 1.5 eV of the Fermi level it is lowest (0.25) at +0.70 eV."]}, "run_times": {"this_property": ["Our DFT code, r²SCAN single point with density of states, 2 runs (6 atoms, 9×9×9 k-mesh, 17×17×17 k-mesh for the density of states): 73 to 79 s each on 16 vCPUs (AMD EPYC).", "Of these, the runs added for the analysis of the shells (methods run: r²SCAN) used 21 vCPU-minutes.", "Of these, the runs added for the analysis of the Fermi level (methods run: r²SCAN) used 19 vCPU-minutes.", "A calculation may also rest on runs that weren't added for it."]}}